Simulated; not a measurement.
{"formula": "TiPdAu4", "space_group": "C2/m", "property": "band gap", "method": {"name": "HSE06, without phonons or spin–orbit coupling", "program": "dft", "known_error": "In our tests HSE06 closed several narrow gaps, of up to 0.3 eV, and an optical one of 0.75 eV. A zero can also be false where the real crystal has a lower symmetry."}, "structure": {"cell": {"a": 4.977, "b": 8.609, "c": 4.977, "beta": 111.18}, "sites": [["Ti", "2a", 0, 0, 0], ["Pd", "2d", 0, 0.5, 0.5], ["Au", "4g", 0, 0.3345, 0], ["Au", "4h", 0, 0.1614, 0.5]], "relaxed_in": "r²SCAN", "starting_structure": "a calculated one from the Alexandria database"}, "values": {"band_gap_eV": 0.0, "band_gap_with_spin_orbit_eV": null}, "ground_state": {"method": "r²SCAN", "program": "dft", "energy_above_hull_meV_per_atom": 44, "band_gap_eV": 0.0, "band_gap_with_spin_orbit_eV": 0.0, "magnetic_order": "none"}, "notes_on_the_results": {"notes": ["HSE06 with spin–orbit coupling wasn't run, since so plain a metal would have no gap with it either."]}, "run_times": {"this_property": ["HSE06 single point with band energies (6 atoms, 180 k-points, bands at 7 k-points): 24 s on 16 vCPUs (AMD EPYC)."]}}